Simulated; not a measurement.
{"formula": "Sr7CaMn3Ti5O24", "space_group": "Cm", "property": "refractive index and optical absorption", "method": {"name": "r²SCAN+U by independent particles, moved to HSE06's gap, without excitons, local fields, phonons or spin–orbit coupling", "program": "dft", "known_error": "We have no test on magnets, and in our tests on 54 other crystals with direct gaps over 1.2 eV, it missed the refractive index measured below the gap by 3% on average."}, "notes": ["The onsets share the error of HSE06's gap. In our tests on 44 magnetic insulators of 3d metals, HSE06 missed the measured gap, mostly an edge of absorption, by 0.7 eV on average, and was usually too wide.", "The remaining notes are on the crystal's structure and ground state.", "In our tests on oxides, the gap in r²SCAN with a U missed measured ones by 0.5 eV on average, and was about as often too wide as too narrow.", "r²SCAN+U can choose the wrong magnetic order, or give one to a crystal that really has none."], "caution": "Some of these results are doubtful; see the notes after them.", "structure": {"cell": {"a": 10.941, "b": 10.918, "c": 7.707, "beta": 90.02}, "sites": [["Sr", "2a", 0, 0, 0], ["Sr", "2a", -0.0009, 0, 0.4917], ["Sr", "2a", 0.4951, 0, 0.4925], ["Sr", "4b", 0.2473, 0.2485, -0.0001], ["Sr", "4b", 0.2464, 0.2488, 0.4918], ["Ca", "2a", 0.4921, 0, 0.0075], ["Mn", "2a", 0.2475, 0, 0.2455], ["Mn", "4b", 0.4969, 0.2492, 0.2454], ["Ti", "2a", 0.2476, 0, 0.7474], ["Ti", "2a", 0.7456, 0, 0.2455], ["Ti", "2a", 0.7456, 0, 0.747], ["Ti", "4b", 0.497, 0.2489, 0.7476], ["O", "2a", 0.2579, 0, 0.4901], ["O", "2a", 0.2378, 0, 1.001], ["O", "2a", 0.7238, 0, 0.9967], ["O", "2a", 0.7628, 0, 0.4934], ["O", "4b", 0.1196, 0.3731, 0.2622], ["O", "4b", 0.1226, 0.3741, 0.7265], ["O", "4b", 0.1231, 0.125, 0.2562], ["O", "4b", 0.1231, 0.1251, 0.7368], ["O", "4b", 0.3725, 0.3747, 0.7638], ["O", "4b", 0.3738, 0.1233, 0.7583], ["O", "4b", 0.3738, 0.3727, 0.2273], ["O", "4b", 0.3748, 0.1223, 0.2289], ["O", "4b", 0.511, 0.2437, 1.0004], ["O", "4b", 0.4829, 0.253, 0.4901]], "relaxed_in": "r²SCAN+U (U = 1.7 eV on Mn and 1.4 eV on Ti)", "starting_structure": "a calculated one from the Materials Project"}, "values": {"refractive_index_at_long_wavelengths": 2.33, "electronic_permittivity": 5.44, "refractive_index_at_589_nm": 2.5, "refractive_index_at_589_nm_by_polarisation": {"along c": 2.44, "along b": 2.52, "along a": 2.53}, "birefringence_at_long_wavelengths": 0.036, "birefringence_at_589_nm": 0.087, "abbe_number": null, "onset_of_direct_absorption_at_1_per_μm_eV": 2.49, "onset_above_band_gap_eV": 0.44, "onset_of_direct_absorption_at_10_per_μm_eV": 2.98, "direct_absorption_at_589_nm_per_μm": 0, "efficiency_of_an_ideal_solar_cell_0.5_μm_thick_by_direct_absorption_percent": 10.7}, "ground_state": {"method": "r²SCAN+U", "program": "dft", "energy_above_hull_meV_per_atom": 18, "magnetic_order": "antiferromagnetic"}, "notes_on_the_results": {"notes": ["Every transition is moved up by 1.04 eV, which makes the least direct gap 2.05 eV, as in HSE06. That is also its band gap. The calculated cell, of 80 atoms, is nearly 8 copies of a smaller one, whose bands it folds together, so the least direct gap here may be an indirect gap of that smaller cell.", "The transition across r²SCAN+U's least direct gap is forbidden or nearly so: its Kane energy 2|p|²/m is under 0.01 eV. The first transition at that point whose mean Kane energy is 1 eV or more lies 0.86 eV higher.", "Direct absorption that is under 1 per μm, but can still matter in a thick piece, begins at the least direct gap of 2.05 eV.", "Some polarisation reaches 1 per μm at 2.46 eV, and at 2.94 eV all of them do, a spread of 0.47 eV. The first polarisation lies at 4° from a and the last along c, 86° apart.", "Up to 9 eV, the mean ε₂, smoothed by 0.1 eV, has a peak of 7.8 at 5.9 eV.", "The mean index rises by 0.1957 from 656 to 486 nm, for an Abbe number of 7.6, which doesn't count, since the crystal absorbs at or near those wavelengths.", "Sunlight (AM1.5G) offers 13.4 mA/cm² above the band gap of 2.05 eV, of which a film 500 nm thick on a mirror, with no reflection at its front, absorbs 6.7. With only the radiative loss of a perfect absorber with that gap, a film's efficiency would be 10.7%. That is as uncertain as the absorption near the edge.", "The shift exceeds the gap that it corrects, so the strength of the absorption near the edge is uncertain. Where that absorption is strong, the index is uncertain too, even at long wavelengths. In a magnet one shift for all transitions is crude, and those within an ion's own shell, which colour many such crystals, are missing."]}, "run_times": {"this_property": ["HSE06 single point with band energies (80 atoms, 9 k-points, bands at 1 k-point, spin-polarised): 2.2 min on 32 vCPUs (AMD EPYC).", "r²SCAN+U single point with independent-particle optics (80 atoms, 48 k-points, 24-point k-mesh for the optics, 699 bands, k·p interpolation between the k-points, spin-polarised): 12 min on 16 vCPUs (AMD EPYC).", "r²SCAN+U single point with independent-particle optics (80 atoms, 48 k-points, 1 k-point for the optics, 258 empty bands, spin-polarised): 9.2 min on 16 vCPUs (AMD EPYC).", "Together these used 6.8 vCPU-hours."]}}